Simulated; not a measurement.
{"formula": "MnNi7", "space_group": "Fm-3m", "property": "electric field gradients and quadrupole couplings", "method": {"name": "r²SCAN", "program": "our DFT code", "known_error": "In our tests on 74 crystals, none a known magnet or with a U, 83 quadrupole couplings lay typically 10% from the measured ones, but small ones can be far off, and in four salts with nearly degenerate d orbitals Fe's Mössbauer splittings were mostly 1.6 to 3 times too large."}, "notes": ["The gradients are for atoms at rest. Vzz is the tensor's principal value of largest size. A coupling is the size of eQVzz/h, for the isotope's tabulated quadrupole moment Q (Stone, IAEA, INDC(NDS)-0833, 2021). A site's number counts its element's sites in the structure's order.", "The gradients are those of the magnetic state, whose order, uneven filling of the orbitals or slight distortion can give a site a gradient or an asymmetry that the structure's symmetry forbids. Where it makes a site's atoms differ, the largest is given. An NQR line leaves out the hyperfine field of that order, which would split it.", "The remaining notes are on the crystal's structure and ground state.", "r²SCAN can give a metal moments that are too large, or that the real one lacks, and can choose the wrong order."], "caution": "Some of these results are doubtful; see the notes after them.", "structure": {"cell": {"a": 7.025}, "sites": [["Mn", "4a", 0, 0, 0], ["Ni", "4b", 0.5, 0.5, 0.5], ["Ni", "24d", 0, 0.25, 0.25]], "relaxed_in": "r²SCAN", "starting_structure": "a calculated one from the Alexandria database"}, "values": {"sites": {"Mn": {"Vzz_1e21_V_per_m2": 0.0}, "Ni1": {"Vzz_1e21_V_per_m2": 0.0}, "Ni2": {"Vzz_1e21_V_per_m2": -1.26, "asymmetry": 0.72, "Vzz_axis": "along ⟨110⟩ (towards a neighbouring Mn)", "isotope": "61Ni", "quadrupole_coupling_size_MHz": 4.95, "highest_NQR_line_MHz": 2.68}}}, "ground_state": {"method": "r²SCAN", "program": "our DFT code", "energy_above_hull_meV_per_atom": 17, "magnetic_order": "ferromagnetic"}, "notes_on_the_results": {"notes": ["By Löwdin's projections, Ni2's d orbitals hold 8.82 electrons, and dxy + dx²−y² − (dxz + dyz)/2 − dz² is −0.05, with z along the axis of Vzz. These counts move charge from anions to cations, so they compare only between sites with like neighbours, and to about 0.03 electron. A positive imbalance makes Vzz more positive, but uneven p orbitals, which aren't counted, often outweigh it.", "The gradient at Ni2 is less sure than the known error says. In our repeats of gradients over 0.3 × 10²¹ V/m² that passed our other checks, our DFT code's and VASP's sizes differed by over a quarter at 17 of 48 sites of Ni and 12 of 44 of Ir, against 4% of all others."]}, "run_times": {"this_property": ["Our DFT code, r²SCAN single point with electric field gradients (8 atoms, 17×17×17 k-mesh, spin-polarised): 27 s on 16 vCPUs (AMD EPYC).", "Our DFT code, r²SCAN single point with electric field gradients (8 atoms, 13×13×13 k-mesh, spin-polarised): 45 s on 4 vCPUs (AMD EPYC).", "Our DFT code, r²SCAN single point (8 atoms, 1,024 k-points, spin-polarised): 28 s on 4 vCPUs (AMD EPYC).", "Together these used 12 vCPU-minutes."]}}